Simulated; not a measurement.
{"series": "Core levels after a step on several surfaces: AlCl₃ monomer binds at X–H and loses Cl as HCl", "what_changes": "the surface", "about": "These values are gathered from the members' own records, and the series may have further members that aren't given here. A pair of members is compared in the methods that have both. The methods disagree on it if two put it in opposite orders, each by more than any stated margin, and it's otherwise too close to tell if one is within that margin. Signs are counted likewise. A percentage is null where the mean size is within the margin. Agreement between methods doesn't show that they're right.", "quantities": [{"quantity": "Al 2p3/2 binding energy from the clean face's vacuum level, in eV", "methods_and_checks": ["Plane-wave PAW DFT in VASP 6.6.1, as the difference of total energies with and without a core hole, corrected on a surface for the hole's periodic images. Each functional takes the same structure, which r²SCAN+rVV10 in our DFT code relaxed, mostly from a learned potential's proposal. Each element's binding energies are tied to one measured line, so the functionals' agreement on their size shows little, and it's their changes between members that test them. The runs have a frozen core, and on our test molecules r²SCAN's 2p shifts of Al, Si, P and S were on average 6 to 7% larger than all-electron PySCF's, by up to 0.6 eV, and some metals' were off by as large a share or more. A small shift whose initial- and final-state parts nearly cancel can be off by a larger one. A member with unlike atoms of an element gives the sort that its note names. Unless the quantity names an element, that atom can be of another element from one member to the next, as the one that binds comes first. Outside metals each face has its own zero, its vacuum level, so a change of binding energy between faces includes that of their potentials, and spectra wouldn't show it as it stands. Members can differ in their site and coverage, and their own records have the known errors."], "members": [{"member": "AlN(10-10), with one NH₂ on each top Al and one H on each top N", "note": "2p3/2 of Al in AlCl2, bonded to 2 Cl, and to 2 N of the surface; its own record has a doubt; its sort is unchecked against measurements", "r²SCAN": 78.87, "HSE06": 78.82, "PBEsol": 78.59}, {"member": "Ge(100)-(2×1), with one OH and one H on each dimer, and every OH on the same side of the row", "note": "2p3/2 of Al in AlCl2, bonded to 2 Cl, and to 2 O of the surface; its sort is unchecked against measurements", "r²SCAN": 79.05, "HSE06": 79.01, "PBEsol": 78.82}, {"member": "Si(100)-(2×1), with one H on each dimer atom", "note": "2p3/2 of Al in AlCl2, bonded to 2 Cl, and to Si of the surface; its sort is unchecked against measurements", "r²SCAN": 79.38, "HSE06": 79.42, "PBEsol": 79.19}, {"member": "Si₀.₅Ge₀.₅(100)-(2×1), with one H on each dimer atom", "note": "2p3/2 of Al in AlCl2, bonded to 2 Cl, and to Si of the surface; its sort is unchecked against measurements", "r²SCAN": 79.29, "HSE06": 79.34, "PBEsol": 79.1}, {"member": "amorphous HfO₂ with 6.7 OH per nm²", "note": "2p3/2 of Al in AlCl2, bonded to 2 Cl, and to 2 O of the surface; its sort is unchecked against measurements", "r²SCAN": 78.78, "HSE06": 78.75, "PBEsol": 78.57}, {"member": "amorphous SiO₂ with 4.1 OH per nm²", "note": "2p3/2 of Al in AlCl2, bonded to 2 Cl, and to 2 O of the surface; its sort is unchecked against measurements", "r²SCAN": 80.83, "HSE06": 80.8, "PBEsol": 80.57}, {"member": "amorphous Ta₂O₅ with 4.7 OH per nm²", "note": "2p3/2 of Al in AlCl2, bonded to 2 Cl, and to 3 O of the surface; its own record has a doubt; its sort is unchecked against measurements", "r²SCAN": 79.21, "HSE06": 79.2, "PBEsol": 78.93}, {"member": "hydroxylated anatase TiO₂(001), with 4.7 terminal OH per nm²", "note": "2p3/2 of Al in AlCl2, bonded to 2 Cl, and to 2 O of the surface; its sort is unchecked against measurements", "r²SCAN": 79.91, "HSE06": 79.9, "PBEsol": 79.69}, {"member": "hydroxylated bixbyite In₂O₃(111), with 3.4 bridging OH per nm²", "note": "2p3/2 of Al in AlCl2, bonded to 2 Cl, and to 2 O of the surface; its sort is unchecked against measurements", "r²SCAN": 78.75, "HSE06": 78.7, "PBEsol": 78.54}, {"member": "hydroxylated hexagonal La₂O₃(0001), with 10.0 OH per nm²", "note": "2p3/2 of Al in AlCl2, bonded to 2 Cl, and to 2 O of the surface; its own record has a doubt; its sort is unchecked against measurements. Its energy was slow to settle, as La₂O₃'s is without a hole too.", "r²SCAN": 77.86, "HSE06": 77.81, "PBEsol": 77.64}, {"member": "hydroxylated monoclinic HfO₂(001), with 7.6 bridging OH per nm²", "note": "2p3/2 of Al in AlCl2, bonded to 2 Cl, and to 3 O of the surface; its sort is unchecked against measurements", "r²SCAN": 79.33, "HSE06": 79.3, "PBEsol": 79.07}, {"member": "hydroxylated monoclinic ZrO₂(001), with 7.5 bridging OH per nm²", "note": "2p3/2 of Al in AlCl2, bonded to 2 Cl, and to 3 O of the surface; its sort is unchecked against measurements", "r²SCAN": 79.18, "HSE06": 79.16, "PBEsol": 78.92}, {"member": "hydroxylated wurtzite ZnO(0001), with 5.6 bridging OH per nm²", "note": "2p3/2 of Al in AlCl2, bonded to 2 Cl, and to 2 O of the surface; its own record has a doubt; its sort is unchecked against measurements", "r²SCAN": 77.48, "HSE06": 77.43, "PBEsol": 77.27}, {"member": "hydroxylated wurtzite ZnO(10-10), with 3.0 terminal OH, 3.0 bridging OH and 3.0 H₂O per nm²", "note": "2p3/2 of Al in AlCl2, bonded to 2 Cl, and to 2 O of the surface; its own record has a doubt; its sort is unchecked against measurements", "r²SCAN": 79.22, "HSE06": 79.24, "PBEsol": 78.94}, {"member": "hydroxylated α-Al₂O₃(0001), with 15.3 bridging OH per nm²", "note": "2p3/2 of Al in AlCl2, bonded to 2 Cl, and to 3 O of the surface; its sort is unchecked against measurements", "r²SCAN": 78.68, "HSE06": 78.61, "PBEsol": 78.43}, {"member": "hydroxylated β-Ga₂O₃(010), with 5.8 terminal OH and 5.8 bridging OH per nm²", "note": "2p3/2 of Al in AlCl2, bonded to 2 Cl, and to 3 O of the surface; its sort is unchecked against measurements", "r²SCAN": 79.83, "HSE06": 79.83, "PBEsol": 79.54}, {"member": "α-cristobalite SiO₂(101) with 4.9 NH₂ per nm²", "note": "2p3/2 of Al in AlCl2, bonded to 2 Cl, and to 2 N of the surface; its sort is unchecked against measurements", "r²SCAN": 78.97, "HSE06": 78.93, "PBEsol": 78.76}, {"member": "α-cristobalite SiO₂(101) with 4.9 single silanols per nm²", "note": "2p3/2 of Al in AlCl2, bonded to 2 Cl, and to 2 O of the surface; its sort is unchecked against measurements", "r²SCAN": 81.02, "HSE06": 81.0, "PBEsol": 80.77}, {"member": "β-Si₃N₄(0001) with 6.0 NH₂ and 6.0 NH per nm²", "note": "2p3/2 of Al in AlCl2, bonded to 2 Cl, and to 3 N of the surface; its sort is unchecked against measurements", "r²SCAN": 78.4, "HSE06": 78.35, "PBEsol": 78.15}], "agreement": {"margin": 0.1, "all methods": {"on_each_member's_sign": {"agree": 19, "disagree": 0}, "on_each_pair's_order": {"agree": 152, "disagree": 0, "too_close_to_tell": 19}}, "HSE06 against r²SCAN": {"on_each_member's_sign": {"agree": 19, "disagree": 0}, "on_each_pair's_order": {"agree": 154, "disagree": 0, "too_close_to_tell": 17}, "mean_difference": -0.0232, "mean_absolute_difference_as_percent_of_the_mean_size": 0.0, "mean_absolute_difference_in_changes_between_members_as_percent_of_their_mean_size": 3.8}, "PBEsol against r²SCAN": {"on_each_member's_sign": {"agree": 19, "disagree": 0}, "on_each_pair's_order": {"agree": 154, "disagree": 0, "too_close_to_tell": 17}, "mean_difference": -0.239, "mean_absolute_difference_as_percent_of_the_mean_size": 0.3, "mean_absolute_difference_in_changes_between_members_as_percent_of_their_mean_size": 4.0}}}, {"quantity": "Cl 2p3/2 binding energy from the clean face's vacuum level, in eV", "methods_and_checks": ["Plane-wave PAW DFT in VASP 6.6.1, as the difference of total energies with and without a core hole, corrected on a surface for the hole's periodic images. Each functional takes the same structure, which r²SCAN+rVV10 in our DFT code relaxed, mostly from a learned potential's proposal. Each element's binding energies are tied to one measured line, so the functionals' agreement on their size shows little, and it's their changes between members that test them. The runs have a frozen core, and on our test molecules r²SCAN's 2p shifts of Al, Si, P and S were on average 6 to 7% larger than all-electron PySCF's, by up to 0.6 eV, and some metals' were off by as large a share or more. A small shift whose initial- and final-state parts nearly cancel can be off by a larger one. A member with unlike atoms of an element gives the sort that its note names. Unless the quantity names an element, that atom can be of another element from one member to the next, as the one that binds comes first. Outside metals each face has its own zero, its vacuum level, so a change of binding energy between faces includes that of their potentials, and spectra wouldn't show it as it stands. Members can differ in their site and coverage, and their own records have the known errors."], "members": [{"member": "AlN(10-10), with one NH₂ on each top Al and one H on each top N", "note": "2p3/2 of Cl in AlCl2, bonded to Al; its own record has a doubt; its sort is unchecked against measurements", "r²SCAN": 203.53, "HSE06": 203.51, "PBEsol": 203.51}, {"member": "Ge(100)-(2×1), with one OH and one H on each dimer, and every OH on the same side of the row", "note": "2p3/2 of Cl in AlCl2, bonded to Al; its sort is unchecked against measurements", "r²SCAN": 203.67, "HSE06": 203.66, "PBEsol": 203.69}, {"member": "Si(100)-(2×1), with one H on each dimer atom", "note": "2p3/2 of Cl in AlCl2, bonded to Al; its sort is unchecked against measurements", "r²SCAN": 204.25, "HSE06": 204.22, "PBEsol": 204.2}, {"member": "Si₀.₅Ge₀.₅(100)-(2×1), with one H on each dimer atom", "note": "2p3/2 of Cl in AlCl2, bonded to Al; its sort is unchecked against measurements", "r²SCAN": 204.2, "HSE06": 204.17, "PBEsol": 204.14}, {"member": "amorphous HfO₂ with 6.7 OH per nm²", "note": "2p3/2 of Cl in AlCl2, bonded to Al; the mean of 1 at 203.49 and 1 at 203.62 in r²SCAN; its sort is unchecked against measurements", "r²SCAN": 203.56, "HSE06": 203.56, "PBEsol": 203.58}, {"member": "amorphous SiO₂ with 4.1 OH per nm²", "note": "2p3/2 of Cl in AlCl2, bonded to Al; the mean of 1 at 204.71 and 1 at 205.46 in r²SCAN; its sort is unchecked against measurements", "r²SCAN": 205.09, "HSE06": 205.08, "PBEsol": 205.09}, {"member": "amorphous Ta₂O₅ with 4.7 OH per nm²", "note": "2p3/2 of Cl in AlCl2, bonded to Al; the mean of 1 at 202.91 and 1 at 203.14 in r²SCAN; its own record has a doubt; its sort is unchecked against measurements", "r²SCAN": 203.03, "HSE06": 203.04, "PBEsol": 203.05}, {"member": "hydroxylated anatase TiO₂(001), with 4.7 terminal OH per nm²", "note": "2p3/2 of Cl in AlCl2, bonded to Al; its sort is unchecked against measurements", "r²SCAN": 204.43, "HSE06": 204.43, "PBEsol": 204.46}, {"member": "hydroxylated bixbyite In₂O₃(111), with 3.4 bridging OH per nm²", "note": "2p3/2 of Cl in AlCl2, bonded to Al; the mean of 1 at 203.23 and 1 at 203.65 in r²SCAN; its sort is unchecked against measurements", "r²SCAN": 203.44, "HSE06": 203.42, "PBEsol": 203.46}, {"member": "hydroxylated hexagonal La₂O₃(0001), with 10.0 OH per nm²", "note": "2p3/2 of Cl in AlCl2, bonded to Al; its own record has a doubt; its sort is unchecked against measurements. Its energy was slow to settle, as La₂O₃'s is without a hole too.", "r²SCAN": 203.02, "HSE06": 203.01, "PBEsol": 203.01}, {"member": "hydroxylated monoclinic HfO₂(001), with 7.6 bridging OH per nm²", "note": "2p3/2 of Cl in AlCl2, bonded to Al, and to Hf of the surface; its sort is unchecked against measurements", "r²SCAN": 203.78, "HSE06": 203.78, "PBEsol": 203.8}, {"member": "hydroxylated monoclinic ZrO₂(001), with 7.5 bridging OH per nm²", "note": "2p3/2 of Cl in AlCl2, bonded to Al, and to Zr of the surface; its sort is unchecked against measurements", "r²SCAN": 203.57, "HSE06": 203.59, "PBEsol": 203.6}, {"member": "hydroxylated wurtzite ZnO(0001), with 5.6 bridging OH per nm²", "note": "2p3/2 of Cl in AlCl2, bonded to Al, and to Zn of the surface; its own record has a doubt; its sort is unchecked against measurements", "r²SCAN": 202.69, "HSE06": 202.68, "PBEsol": 202.64}, {"member": "hydroxylated wurtzite ZnO(10-10), with 3.0 terminal OH, 3.0 bridging OH and 3.0 H₂O per nm²", "note": "2p3/2 of Cl in AlCl2, bonded to Al; its own record has a doubt; its sort is unchecked against measurements", "r²SCAN": 203.63, "HSE06": 203.67, "PBEsol": 203.59}, {"member": "hydroxylated α-Al₂O₃(0001), with 15.3 bridging OH per nm²", "note": "2p3/2 of Cl in AlCl2, bonded to Al; its sort is unchecked against measurements", "r²SCAN": 202.37, "HSE06": 202.32, "PBEsol": 202.46}, {"member": "hydroxylated β-Ga₂O₃(010), with 5.8 terminal OH and 5.8 bridging OH per nm²", "note": "2p3/2 of Cl in AlCl2, bonded to Al, and to Ga of the surface; its sort is unchecked against measurements", "r²SCAN": 204.01, "HSE06": 204.01, "PBEsol": 203.98}, {"member": "α-cristobalite SiO₂(101) with 4.9 NH₂ per nm²", "note": "2p3/2 of Cl in AlCl2, bonded to Al; its sort is unchecked against measurements", "r²SCAN": 203.37, "HSE06": 203.35, "PBEsol": 203.39}, {"member": "α-cristobalite SiO₂(101) with 4.9 single silanols per nm²", "note": "2p3/2 of Cl in AlCl2, bonded to Al; its sort is unchecked against measurements", "r²SCAN": 205.12, "HSE06": 205.12, "PBEsol": 205.14}, {"member": "β-Si₃N₄(0001) with 6.0 NH₂ and 6.0 NH per nm²", "note": "2p3/2 of Cl in AlCl2, bonded to Al; its sort is unchecked against measurements", "r²SCAN": 202.68, "HSE06": 202.65, "PBEsol": 202.72}], "agreement": {"margin": 0.1, "all methods": {"on_each_member's_sign": {"agree": 19, "disagree": 0}, "on_each_pair's_order": {"agree": 156, "disagree": 0, "too_close_to_tell": 15}}, "HSE06 against r²SCAN": {"on_each_member's_sign": {"agree": 19, "disagree": 0}, "on_each_pair's_order": {"agree": 156, "disagree": 0, "too_close_to_tell": 15}, "mean_difference": -0.00895, "mean_absolute_difference_as_percent_of_the_mean_size": 0.0, "mean_absolute_difference_in_changes_between_members_as_percent_of_their_mean_size": 2.6}, "PBEsol against r²SCAN": {"on_each_member's_sign": {"agree": 19, "disagree": 0}, "on_each_pair's_order": {"agree": 157, "disagree": 0, "too_close_to_tell": 14}, "mean_difference": 0.00368, "mean_absolute_difference_as_percent_of_the_mean_size": 0.0, "mean_absolute_difference_in_changes_between_members_as_percent_of_their_mean_size": 4.9}}}, {"quantity": "shift from the substrate's own line, of a surface atom that the species has changed, in eV", "methods_and_checks": ["Plane-wave PAW DFT in VASP 6.6.1, as the difference of total energies with and without a core hole, corrected on a surface for the hole's periodic images. Each functional takes the same structure, which r²SCAN+rVV10 in our DFT code relaxed, mostly from a learned potential's proposal. Each element's binding energies are tied to one measured line, so the functionals' agreement on their size shows little, and it's their changes between members that test them. The runs have a frozen core, and on our test molecules r²SCAN's 2p shifts of Al, Si, P and S were on average 6 to 7% larger than all-electron PySCF's, by up to 0.6 eV, and some metals' were off by as large a share or more. A small shift whose initial- and final-state parts nearly cancel can be off by a larger one. A member with unlike atoms of an element gives the sort that its note names. Unless the quantity names an element, that atom can be of another element from one member to the next, as the one that binds comes first. Outside metals each face has its own zero, its vacuum level, so a change of binding energy between faces includes that of their potentials, and spectra wouldn't show it as it stands. Members can differ in their site and coverage, and their own records have the known errors."], "members": [{"member": "AlN(10-10), with one NH₂ on each top Al and one H on each top N", "note": "1s of surface N bonded to 3 Al, and to Al of the species; its own record has a doubt; its sort is unchecked against measurements", "r²SCAN": 0.34, "HSE06": 0.34, "PBEsol": 0.33}, {"member": "Si(100)-(2×1), with one H on each dimer atom", "note": "2p3/2 of surface Si bonded to 3 Si, and to Al of the species; its sort is unchecked against measurements", "r²SCAN": 0.03, "HSE06": 0.06, "PBEsol": 0.05}, {"member": "Si₀.₅Ge₀.₅(100)-(2×1), with one H on each dimer atom", "note": "2p3/2 of surface Si bonded to 2 Si and Ge, and to Al of the species; its sort is unchecked against measurements", "r²SCAN": -0.09, "HSE06": -0.05, "PBEsol": -0.06}, {"member": "TiN(111), with a full layer of NH in the places of the next N", "note": "1s of surface N bonded to 3 Ti, and to Al of the species; its sort is unchecked against measurements", "r²SCAN": -1.24, "RPBE": -1.25, "PBEsol": -1.26}, {"member": "amorphous HfO₂ with 6.7 OH per nm²", "note": "1s of surface O bonded to Hf, and to Al of the species; its sort is unchecked against measurements", "r²SCAN": -0.2, "HSE06": -0.24, "PBEsol": -0.25}, {"member": "amorphous SiO₂ with 4.1 OH per nm²", "note": "1s of surface O bonded to Si, and to Al of the species; its sort is unchecked against measurements", "r²SCAN": -1.08, "HSE06": -1.07, "PBEsol": -1.02}, {"member": "amorphous Ta₂O₅ with 4.7 OH per nm²", "note": "1s of surface O bonded to H and Ta, and to Al of the species; its own record has a doubt; its sort is unchecked against measurements", "r²SCAN": 1.68, "HSE06": 1.61, "PBEsol": 1.54}, {"member": "hydroxylated anatase TiO₂(001), with 4.7 terminal OH per nm²", "note": "1s of surface O bonded to Ti, and to Al of the species; its sort is unchecked against measurements", "r²SCAN": 0.01, "HSE06": -0.07, "PBEsol": 0.03}, {"member": "hydroxylated bixbyite In₂O₃(111), with 3.4 bridging OH per nm²", "note": "1s of surface O bonded to 3 In, and to Al of the species; its sort is unchecked against measurements", "r²SCAN": 0.72, "HSE06": 0.72, "PBEsol": 0.65}, {"member": "hydroxylated hexagonal La₂O₃(0001), with 10.0 OH per nm²", "note": "1s of surface O bonded to 3 La, and to Al of the species; its own record has a doubt; its sort is unchecked against measurements. Its energy was slow to settle, as La₂O₃'s is without a hole too.", "r²SCAN": 0.82, "HSE06": 0.84, "PBEsol": 0.71}, {"member": "hydroxylated monoclinic HfO₂(001), with 7.6 bridging OH per nm²", "note": "1s of surface O bonded to 2 Hf, and to Al of the species; the mean of 1 at 0.00 and 1 at 0.47 in r²SCAN; its sort is unchecked against measurements", "r²SCAN": 0.24, "HSE06": 0.23, "PBEsol": 0.21}, {"member": "hydroxylated monoclinic ZrO₂(001), with 7.5 bridging OH per nm²", "note": "1s of surface O bonded to 2 Zr, and to Al of the species; the mean of 1 at 0.05 and 1 at 0.49 in r²SCAN; its sort is unchecked against measurements", "r²SCAN": 0.27, "HSE06": 0.27, "PBEsol": 0.25}, {"member": "hydroxylated wurtzite ZnO(0001), with 5.6 bridging OH per nm²", "note": "1s of surface O bonded to 2 Zn, and to Al of the species; its own record has a doubt; its sort is unchecked against measurements. Its polar slab has a field that, by a PBEsol test of one ending, lowers the top's lines against the substrate's own by roughly 0.2 eV, which can be most of a shift.", "r²SCAN": -0.53, "HSE06": -0.48, "PBEsol": -0.61}, {"member": "hydroxylated wurtzite ZnO(10-10), with 3.0 terminal OH, 3.0 bridging OH and 3.0 H₂O per nm²", "note": "1s of surface O bonded to H and Zn, and to Al of the species; its own record has a doubt; its sort is unchecked against measurements", "r²SCAN": 1.37, "HSE06": 1.4, "PBEsol": 1.22}, {"member": "hydroxylated α-Al₂O₃(0001), with 15.3 bridging OH per nm²", "note": "1s of surface O bonded to 2 Al, and to Al of the species; its sort is unchecked against measurements", "r²SCAN": -0.12, "HSE06": -0.13, "PBEsol": -0.13}, {"member": "hydroxylated β-Ga₂O₃(010), with 5.8 terminal OH and 5.8 bridging OH per nm²", "note": "1s of surface O bonded to 2 Ga, and to Al of the species; its sort is unchecked against measurements", "r²SCAN": 0.0, "HSE06": -0.02, "PBEsol": 0.01}, {"member": "α-cristobalite SiO₂(101) with 4.9 single silanols per nm²", "note": "1s of surface O bonded to Si, and to Al of the species; its sort is unchecked against measurements", "r²SCAN": -0.85, "HSE06": -0.87, "PBEsol": -0.81}, {"member": "β-Si₃N₄(0001) with 6.0 NH₂ and 6.0 NH per nm²", "note": "1s of surface N bonded to 2 Si, and to Al of the species; its sort is unchecked against measurements", "r²SCAN": -0.37, "HSE06": -0.35, "PBEsol": -0.34}], "agreement": {"margin": 0.1, "all methods": {"on_each_member's_sign": {"agree": 14, "disagree": 0, "too_close_to_tell": 4}, "on_each_pair's_order": {"agree": 140, "disagree": 0, "too_close_to_tell": 13}}, "PBEsol against r²SCAN": {"on_each_member's_sign": {"agree": 14, "disagree": 0, "too_close_to_tell": 4}, "on_each_pair's_order": {"agree": 141, "disagree": 0, "too_close_to_tell": 12}, "mean_difference": -0.0267, "mean_absolute_difference_as_percent_of_the_mean_size": 9.0, "mean_absolute_difference_in_changes_between_members_as_percent_of_their_mean_size": 8.1}, "HSE06 against r²SCAN": {"on_each_member's_sign": {"agree": 13, "disagree": 0, "too_close_to_tell": 4}, "on_each_pair's_order": {"agree": 124, "disagree": 0, "too_close_to_tell": 12}, "mean_difference": -0.00294, "mean_absolute_difference_as_percent_of_the_mean_size": 5.2, "mean_absolute_difference_in_changes_between_members_as_percent_of_their_mean_size": 5.0}}}]}